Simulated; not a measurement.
{"fragment": "COH", "formula": "CHO", "face": "Ir(100)", "about": "Part of a network of reactions for the thermal atomic layer deposition of Ir on itself. The slab was cut from the crystal at rev-vdW-DF2's lattice (a = 3.859 Å), and is 7.7 Å thick, with its lowest 60% of atoms held. In rev-vdW-DF2 its surface energy is 22% above that of the lowest face that was tried, (111). In rev-vdW-DF2's tests of this slab with Cl, CO and an adatom, a finer k-mesh than the energies' moved an energy of adsorption by up to 0.009 eV (0.5%), a wider cell (where the site was the same) by 0.02 eV (0.9%), and more held layers by 0.06 eV (3.3%), where the percentages are of those energies' mean size. This face is as it was cut. A real clean Ir(100) takes on a denser, nearly hexagonal top layer, which many adsorbates undo, and which wasn't calculated.", "method": "Plane-wave PAW DFT. rev-vdW-DF2 made the structures and vibrations, from starts that learned potentials proposed, and r²SCAN+rVV10, optB88-vdW and RPBE are single points on those structures. optB88-vdW is close kin to rev-vdW-DF2, so their agreement shows little, and RPBE has no dispersion, so it binds large fragments too weakly. A star marks what is adsorbed. Each fragment is alone in its cell on a clean face, where a film that grows is crowded and rough. Energies are electronic, with no zero-point energy unless they say so. The slab is Ir80, with its lowest 48 atoms held, in a cell of 1.19 nm² by 25 Å, with a dipole correction. Its k-mesh is 2×2 shifted for structures and 3×3 shifted for energies, which are extrapolated from a Gaussian smearing of 0.2 eV. Each energy had a search for lower electronic states. rev-vdW-DF2's also tested for a magnet, and the other methods have spin only where it found one. Free molecules and solids were relaxed in rev-vdW-DF2 too, in cells and meshes of their own, and each method has one cutoff for them and the slab. Atoms count as bonded within 1.22 times the sum of their covalent radii plus 0.1 Å, and hollows of different stacking aren't told apart. Wavenumbers are with the slab held still, so by the reduced mass the stretch of a bond to one of its atoms is too low, by up to about half where that atom is much the lighter.", "search": "The learned potential PET-MAD relaxed 40 starts, which were made by docking it at random sites. It then tried 16 changes to the lowest. Another learned potential relaxed 96 more starts. DFT relaxed 2 of the proposed structures.", "known_errors": ["Against 9 binding energies of H, O and small molecules on Ru, Rh and Ir, derived from measurements, the mean absolute error was 0.33 eV (29% of the mean size) in rev-vdW-DF2, 0.49 (43%) in r²SCAN+rVV10, 0.33 (29%) in optB88-vdW and 0.29 (25%) in RPBE. In rev-vdW-DF2, all of them were too strong. RPBE's error is mostly that of NH₃ and two alkanes, which it binds too weakly or not at all. In rev-vdW-DF2, 7 differences between them of over 0.2 eV (0.61 on average) were 25% off, and 100% had the right sign. So rev-vdW-DF2 missed our pass mark (0.2 eV and 25%, with differences under 50% off and 85% right in sign). Trends between faces are barely tested. No measured case had a halogen, a precursor or a large ligand, or was on Mo or a compound.", "A random 75 early fragments were searched again, about three times as hard and from another seed. In rev-vdW-DF2 that found a state over 0.1 eV lower (3% of a mean formation energy) in 6 of them, by at most 0.8 eV. The larger ones among them had had about 50 to 65 starts on PET-MAD, where later ones have 112."], "first_starts_that_became_something_else_on_PET-MAD": {"CO* + H*": 10}, "formation_energy_eV": {"reaction": "CH4(g) + H2O(g) → COH* + 2.5 H2(g)", "rev-vdW-DF2": 0.71, "r²SCAN+rVV10": 0.73, "optB88-vdW": 0.79, "RPBE": 1.35, "range": "0.64 eV, 72% of their mean size (0.08 eV without RPBE)", "signs": "agree"}, "in_rev-vdW-DF2": {"bonded": "C to 4 Ir", "bonds_to_the_slab_Å": {"C1–Ir(s)": [2.16, 2.17, 2.2, 2.2]}, "own_bonds_Å": {"C1–O2": 1.36, "O2–H3": 0.98}, "bader_charge_e": -0.31, "bader_charges_e": {"C1": 0.17, "O2": -1.06, "H3": 0.58}, "work_function_eV": {"clean": 5.81, "with_it": 5.55}, "d_band_centre_of_the_bonded_atoms_when_clean_eV": -2.02, "largest_move_of_a_slab_atom_Å": 0.07, "wavenumbers_cm-1": "108 156 178 340 364 401 1080 1187 3559", "poses_and_their_eV_above_it_on_the_structures_mesh": [["C to 4 Ir", 0.0], ["C to 2 Ir", 0.02]], "structure_Å": "C1 0.00 0.00 1.11; O2 0.04 0.03 2.47; H3 -0.62 -0.60 2.83; Ir(s) -1.34 -1.34 0.05; Ir(s) -1.36 1.35 0.03; Ir(s) 1.35 -1.36 0.03; Ir(s) 1.33 1.33 0.05"}, "run_times": ["a search for a fragment's poses with the learned potential PET-MAD (83 atoms): 171 s on 16 vCPUs (Intel Xeon).", "relaxations with a learned potential, and not DFT (83 atoms): 14 s on one shared H100.", "rev-vdW-DF2 relaxation of a slab, 3 runs (80 to 83 atoms): 58 to 194 s each on 16 vCPUs (AMD EPYC, Intel Xeon).", "rev-vdW-DF2 single point on a slab, with a search for lower electronic states, 4 runs (80 to 83 atoms): 29 to 641 s each on 16 vCPUs (AMD EPYC, Intel Xeon).", "r²SCAN+rVV10 single point on a slab, with a search for lower electronic states, 2 runs (80 to 83 atoms): 178 to 193 s each on 16 vCPUs (AMD EPYC).", "optB88-vdW single point on a slab, with a search for lower electronic states, 2 runs (80 to 83 atoms): 49 to 159 s each on 16 vCPUs (AMD EPYC, Intel Xeon).", "RPBE single point on a slab, with a search for lower electronic states, 2 runs (80 to 83 atoms): 56 s each on 16 vCPUs (AMD EPYC).", "rev-vdW-DF2 force constants of an adsorbate by finite differences in the DFT code (83 atoms): 482 s on 16 vCPUs (AMD EPYC)."]}